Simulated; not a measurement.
{"material": "amorphous SiO₂/largely crystalline HfO₂ with an oxide layer of 50% La and 50% Zr", "family": "dipole layers between amorphous silica and largely crystalline hafnia", "design": {"dopant": "Zr", "codopant": "La", "share": 50}, "added_cations_1e14_per_cm2": {"La": 3.63, "Zr": 3.63}, "method": "Learned potentials made this structure. NEP89 quenched the two films, and PET-MAD relaxed them, and then, with every mass set to 25 u, melted the middle of the stack at 5000 K, held it at 3200 K for 4.5 ps, cooled it to 1400 K in 9 ps and then to 100 K, and relaxed it. r²SCAN at 500 eV (PAW, Γ point, dipole correction) then relaxed it for up to 12 steps, towards 0.12 eV/Å. Atoms tagged 0 stayed where the potentials put them, and those tagged 2 moved as one body. The undoped stacks' and crystalline oxides' values were calculated beforehand in the DFT code, with the same PAW files. A threshold shift is the vacuum step of a blank, which is the same stack with a layer of HfO₂, less this stack's.", "check_against_measurements": "This method missed its check: for six elements, differences between mean shifts were 0.32 V off, where 0.25 was allowed and predicting no change gives 0.44. That supports a large change's direction, and not its size. The other quantities are unchecked. No measured shift was compared for Zr.", "limits": "There is no silicon channel, gate metal or fixed charge, and the layer was put at the interface by hand. The potentials have no explicit long-range electrostatics. PET-MAD's energies favour large dipoles more than r²SCAN's do, so it probably exaggerates differences between layers. The slab's free faces can set its gap. The melt's height is fixed by an assumed volume for each oxide, which the added thickness mostly repeats.", "note": "This is one small glass. Its step scatters from glass to glass by 0.6 to 1.2 V, depending on the layer, so only the mean of many is a prediction. A state's shares are as the DFT code divides it among the atoms, and another division would give other shares.", "zero_of_the_shifts": "The blank only adds HfO₂ to HfO₂, which should shift nothing, yet its vacuum step lies 0.26 ± 0.05 V from that of the stack with no layer, for an unknown cause. So the zero of these shifts is unsure by about that much, and those from the blank were mostly more negative than the measured ones.", "threshold_shift_of_all_cells_V": {"mean": -0.437, "standard_error": 0.067, "cells": 128, "mean_from_the_stack_with_no_layer": -0.173}, "r2SCAN": {"vacuum_step_hafnia_less_silica_eV": -1.104, "slab_gap_eV": 4.39, "highest_filled_state_shares": {"O": 0.95, "Si": 0.01, "Hf": 0.03, "Zr": 0.0, "La": 0.0}, "lowest_empty_state_shares": {"O": 0.36, "Si": 0.01, "Hf": 0.23, "Zr": 0.02, "La": 0.38}, "threshold_shift_V": -0.191, "largest_force_left_eV_per_angstrom": 0.076, "dopants": {"La": {"effective_coordination_number": 4.77, "oxygen_bond_angstrom": 2.373, "share_of_its_oxygens_on_Si": 0.37, "share_of_its_oxygens_on_Hf": 0.63}, "Zr": {"effective_coordination_number": 5.5, "oxygen_bond_angstrom": 2.084, "share_of_its_oxygens_on_Si": 0.32, "share_of_its_oxygens_on_Hf": 0.53}}, "Si_O_Si_bridges": 41, "oxygens_on_one_Si": 14, "O_O_bonds": 0}, "structure_from_the_learned_potentials": {"cell_angstrom": [10.5, 10.5, 29.0], "elements": "O O Si O O O O Si O O O Si O O O Si O Si Si O O O O O O O Si O Si Si O O O Si O O Si O Si O Si O O O O Si O O Si O Si O O O O Si O O Si O O Si Si O O Si Si O Si Si O O O O Hf O O O O O O O O O Hf Hf O Hf Hf O O Hf O Hf O O O Hf O Hf Hf O O O O O O Hf Hf O O O Hf Hf O O Hf O Hf O O Hf O O O Hf O O O O Hf Hf O Hf O O O Hf O O O O Hf Hf O O O O O Zr Zr O La Zr La O O O O O O La O La Zr O", "tags": "1000100110000110010010110010011010101111100110011111001110000100111100112212111222122212111221121121212122212211121212112222122111122211211121211111111111111111111111", "positions_angstrom": [[6.359, 9.111, 9.766], [10.329, 9.98, 5.335], [3.38, 1.358, 6.038], [6.757, 5.049, 8.232], [0.795, 9.33, 9.846], [6.169, 8.656, 5.535], [4.841, 9.188, 7.718], [2.316, 9.209, 10.543], [2.016, 5.782, 14.149], [3.032, 5.545, 5.11], [8.821, 7.913, 5.411], [7.364, 7.682, 6.079], [7.902, 3.769, 6.263], [8.387, 7.552, 10.253], [3.423, 1.869, 10.425], [0.332, 0.782, 6.154], [10.494, 8.426, 7.444], [4.262, 2.054, 9.04], [10.331, 9.633, 8.533], [9.469, 2.91, 8.26], [8.942, 4.816, 10.267], [4.723, 3.605, 8.86], [4.717, 6.183, 9.809], [5.478, 0.958, 9.149], [10.488, 4.592, 6.555], [1.016, 7.548, 5.145], [9.995, 3.787, 9.548], [3.54, 8.05, 5.773], [9.413, 3.357, 6.699], [3.914, 6.782, 11.181], [8.311, 3.462, 12.369], [0.295, 0.471, 7.757], [10.371, 2.772, 10.765], [10.304, 8.426, 5.813], [2.222, 10.329, 11.747], [1.853, 0.997, 5.718], [9.957, 1.522, 14.786], [2.478, 7.606, 10.804], [3.318, 1.112, 11.904], [3.235, 4.292, 15.714], [9.928, 3.022, 12.309], [9.912, 2.078, 5.831], [6.963, 6.157, 5.775], [6.396, 4.393, 10.754], [0.789, 4.636, 9.03], [3.625, 4.202, 5.876], [1.872, 6.428, 7.276], [7.631, 5.649, 15.058], [7.718, 8.479, 9.139], [3.616, 9.691, 9.747], [5.602, 4.862, 9.409], [8.754, 0.446, 14.926], [3.558, 1.579, 7.645], [3.666, 2.724, 5.187], [3.615, 5.44, 12.027], [5.093, 9.877, 9.13], [2.873, 2.293, 12.936], [4.324, 0.111, 5.571], [2.386, 6.914, 5.792], [5.187, 4.408, 6.244], [7.48, 7.823, 7.678], [7.232, 6.707, 13.873], [4.714, 9.126, 6.116], [2.556, 3.998, 7.1], [4.703, 7.979, 11.912], [7.802, 4.745, 11.439], [0.45, 5.62, 13.783], [4.68, 0.424, 12.477], [6.7, 4.818, 6.621], [1.29, 4.928, 7.512], [7.654, 6.028, 12.426], [8.805, 9.742, 9.047], [6.387, 5.586, 23.825], [1.137, 8.34, 22.065], [6.364, 8.571, 18.38], [1.129, 5.612, 21.874], [1.42, 9.491, 18.118], [1.643, 4.449, 17.947], [9.904, 4.392, 20.292], [4.641, 8.342, 22.053], [4.64, 0.366, 21.868], [6.387, 0.336, 23.821], [2.772, 6.75, 19.913], [2.885, 5.587, 23.819], [9.89, 9.46, 22.362], [8.135, 1.622, 23.458], [5.04, 7.107, 18.785], [8.136, 6.871, 23.455], [2.922, 2.998, 18.602], [2.972, 1.652, 20.151], [8.05, 8.142, 13.911], [4.637, 1.624, 23.452], [4.636, 3.09, 22.063], [4.605, 0.488, 19.702], [6.202, 1.73, 19.903], [9.887, 8.024, 23.89], [3.338, 6.966, 16.706], [7.965, 0.686, 19.576], [6.385, 8.027, 23.877], [4.511, 5.549, 19.85], [4.637, 6.876, 23.447], [8.258, 2.38, 18.641], [6.385, 2.777, 23.886], [6.207, 10.257, 14.706], [1.133, 3.087, 22.062], [9.884, 5.582, 23.825], [8.143, 8.336, 22.065], [10.044, 8.308, 18.439], [9.882, 4.206, 22.355], [9.884, 2.775, 23.883], [7.996, 7.587, 18.991], [2.834, 4.295, 20.235], [8.373, 5.642, 19.593], [2.883, 4.208, 22.355], [7.562, 10.208, 17.817], [2.89, 8.026, 23.876], [1.365, 0.375, 19.665], [9.89, 0.334, 23.834], [6.35, 3.143, 18.366], [2.905, 9.594, 20.205], [2.884, 2.776, 23.882], [2.89, 9.459, 22.351], [8.142, 0.361, 21.877], [4.638, 5.611, 21.87], [10.095, 6.994, 20.025], [1.135, 1.623, 23.454], [2.891, 0.335, 23.819], [6.714, 3.16, 16.351], [6.522, 8.0, 16.503], [6.346, 9.712, 20.171], [4.891, 9.152, 13.59], [6.387, 4.208, 22.357], [8.133, 3.083, 22.062], [1.134, 6.873, 23.454], [9.868, 10.084, 19.791], [9.649, 5.336, 17.975], [8.134, 5.611, 21.873], [0.972, 5.576, 19.62], [7.209, 5.048, 17.871], [3.364, 9.374, 14.696], [1.132, 0.364, 21.873], [1.123, 7.017, 17.962], [6.393, 9.459, 22.352], [7.862, 9.301, 15.718], [0.306, 4.21, 12.961], [9.443, 8.501, 16.602], [10.04, 1.649, 13.118], [6.418, 4.59, 20.18], [4.487, 1.811, 17.973], [3.405, 4.161, 13.568], [8.691, 4.535, 16.427], [4.563, 4.351, 18.237], [2.712, 0.356, 16.231], [2.989, 8.066, 18.447], [9.46, 8.44, 11.935], [10.418, 6.83, 12.902], [5.28, 3.885, 13.983], [9.249, 2.904, 15.3], [5.685, 7.09, 14.13], [10.386, 5.478, 15.327], [0.876, 1.121, 15.344], [6.728, 2.106, 14.364], [1.515, 1.626, 18.113], [5.339, 5.678, 16.164], [1.837, 5.664, 16.328], [4.44, 9.617, 18.115]]}, "structure_after_r2SCAN": {"cell_angstrom": [10.5, 10.5, 29.0], "elements": "O O Si O O O O Si O O O Si O O O Si O Si Si O O O O O O O Si O Si Si O O O Si O O Si O Si O Si O O O O Si O O Si O Si O O O O Si O O Si O O Si Si O O Si Si O Si Si O O O O Hf O O O O O O O O O Hf Hf O Hf Hf O O Hf O Hf O O O Hf O Hf Hf O O O O O O Hf Hf O O O Hf Hf O O Hf O Hf O O Hf O O O Hf O O O O Hf Hf O Hf O O O Hf O O O O Hf Hf O O O O O Zr Zr O La Zr La O O O O O O La O La Zr O", "tags": "1000100110000110010010110010011010101111100110011111001110000100111100112212111222122212111221121121212122212211121212112222122111122211211121211111111111111111111111", "positions_angstrom": [[6.383, 9.1, 9.771], [10.329, 9.98, 5.335], [3.38, 1.358, 6.038], [6.757, 5.049, 8.232], [0.826, 9.308, 9.808], [6.169, 8.656, 5.535], [4.841, 9.188, 7.718], [2.339, 9.132, 10.494], [2.05, 5.466, 14.026], [3.032, 5.545, 5.11], [8.821, 7.913, 5.411], [7.364, 7.682, 6.079], [7.902, 3.769, 6.263], [8.405, 7.525, 10.243], [3.505, 1.786, 10.437], [0.332, 0.782, 6.154], [10.494, 8.426, 7.444], [4.295, 2.039, 9.031], [10.331, 9.633, 8.533], [9.469, 2.91, 8.26], [8.998, 4.714, 10.256], [4.723, 3.605, 8.86], [4.726, 6.154, 9.696], [5.517, 0.944, 9.108], [10.488, 4.592, 6.555], [1.016, 7.548, 5.145], [10.062, 3.721, 9.531], [3.54, 8.05, 5.773], [9.413, 3.357, 6.699], [3.898, 6.669, 11.059], [8.317, 3.18, 12.215], [0.295, 0.471, 7.757], [10.436, 2.606, 10.647], [10.304, 8.426, 5.813], [2.278, 10.201, 11.738], [1.853, 0.997, 5.718], [10.019, 1.143, 14.572], [2.485, 7.522, 10.698], [3.398, 0.945, 11.879], [3.385, 3.989, 15.495], [9.938, 2.757, 12.18], [9.912, 2.078, 5.831], [6.963, 6.157, 5.775], [6.408, 4.297, 10.705], [0.831, 4.609, 9.033], [3.625, 4.202, 5.876], [1.872, 6.428, 7.276], [7.678, 5.312, 14.938], [7.737, 8.464, 9.146], [3.648, 9.666, 9.742], [5.621, 4.835, 9.388], [8.845, 0.034, 14.686], [3.558, 1.579, 7.645], [3.666, 2.724, 5.187], [3.608, 5.296, 11.849], [5.123, 9.863, 9.126], [2.913, 2.1, 12.911], [4.324, 0.111, 5.571], [2.386, 6.914, 5.792], [5.187, 4.408, 6.244], [7.48, 7.823, 7.678], [7.275, 6.424, 13.806], [4.714, 9.126, 6.116], [2.556, 3.998, 7.1], [4.739, 7.829, 11.78], [7.837, 4.541, 11.379], [0.478, 5.333, 13.674], [4.764, 0.256, 12.467], [6.7, 4.818, 6.621], [1.29, 4.928, 7.512], [7.744, 5.801, 12.369], [8.807, 9.735, 9.035], [6.453, 5.007, 23.63], [1.203, 7.761, 21.869], [6.426, 8.043, 18.219], [1.195, 5.033, 21.678], [1.487, 8.984, 17.953], [1.753, 3.956, 17.742], [9.98, 3.828, 20.092], [4.707, 7.763, 21.857], [4.706, -0.212, 21.672], [6.454, -0.243, 23.625], [2.855, 6.19, 19.739], [2.951, 5.008, 23.624], [9.956, 8.881, 22.167], [8.202, 1.044, 23.262], [5.131, 6.554, 18.602], [8.202, 6.293, 23.259], [2.969, 2.463, 18.431], [3.021, 1.102, 19.972], [8.096, 7.845, 13.86], [4.703, 1.046, 23.256], [4.702, 2.511, 21.867], [4.656, -0.047, 19.517], [6.235, 1.205, 19.702], [9.953, 7.446, 23.694], [3.409, 6.55, 16.546], [8.013, 0.178, 19.438], [6.451, 7.448, 23.681], [4.581, 4.994, 19.657], [4.703, 6.298, 23.251], [8.316, 1.86, 18.496], [6.451, 2.198, 23.691], [6.256, 9.938, 14.636], [1.199, 2.509, 21.866], [9.95, 5.004, 23.63], [8.209, 7.758, 21.869], [10.092, 7.777, 18.285], [9.948, 3.628, 22.159], [9.95, 2.196, 23.687], [8.066, 7.047, 18.797], [2.905, 3.738, 20.05], [8.44, 5.1, 19.419], [2.95, 3.629, 22.159], [7.596, 9.744, 17.675], [2.956, 7.447, 23.68], [1.405, -0.157, 19.492], [9.956, -0.245, 23.638], [6.43, 2.613, 18.152], [2.958, 9.046, 20.023], [2.951, 2.197, 23.686], [2.956, 8.88, 22.156], [8.209, -0.218, 21.681], [4.704, 5.033, 21.674], [10.151, 6.448, 19.872], [1.201, 1.044, 23.258], [2.958, -0.244, 23.623], [6.773, 2.681, 16.144], [6.615, 7.593, 16.331], [6.414, 9.18, 19.996], [4.969, 8.836, 13.502], [6.453, 3.629, 22.161], [8.2, 2.504, 21.867], [1.2, 6.295, 23.258], [9.918, 9.529, 19.63], [9.737, 4.854, 17.813], [8.2, 5.032, 21.678], [1.03, 5.039, 19.438], [7.287, 4.531, 17.694], [3.391, 8.957, 14.517], [1.199, -0.214, 21.678], [1.191, 6.522, 17.811], [6.46, 8.88, 22.156], [7.926, 8.998, 15.661], [0.286, 3.936, 12.864], [9.51, 8.107, 16.464], [10.064, 1.342, 12.911], [6.487, 4.036, 19.986], [4.495, 1.259, 17.771], [3.512, 3.962, 13.374], [8.766, 4.132, 16.233], [4.63, 3.803, 18.05], [2.697, -0.156, 16.095], [3.054, 7.552, 18.316], [9.541, 8.271, 11.969], [10.481, 6.574, 12.829], [5.393, 3.629, 13.742], [9.362, 2.516, 15.143], [5.715, 6.789, 13.992], [10.432, 5.15, 15.218], [0.937, 0.7, 15.101], [6.692, 1.733, 14.093], [1.518, 1.13, 17.967], [5.416, 5.246, 16.039], [1.917, 5.243, 16.174], [4.513, 9.074, 17.961]]}, "run_times": ["melt and quench of 2 cells with the learned potential PET-MAD, 64 runs (166 atoms): 2,901 to 5,282 s each on 4 vCPUs (AMD EPYC, Intel Xeon).", "r²SCAN relaxation, 128 runs (166 atoms): 140 to 1,942 s each on 16 vCPUs (AMD EPYC, Intel Xeon).", "HSE06 single point, 4 runs (166 atoms): 425 to 568 s each on 16 vCPUs (AMD EPYC)."]}